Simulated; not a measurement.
{"material": "amorphous SiO₂/largely crystalline HfO₂ with an oxide layer of 50% V and 50% Y", "family": "dipole layers between amorphous silica and largely crystalline hafnia", "design": {"dopant": "V", "codopant": "Y", "share": 50}, "added_cations_1e14_per_cm2": {"V": 3.63, "Y": 3.63}, "method": "Learned potentials made this structure. NEP89 quenched the two films, and PET-MAD relaxed them, and then, with every mass set to 25 u, melted the middle of the stack at 5000 K, held it at 3200 K for 4.5 ps, cooled it to 1400 K in 9 ps and then to 100 K, and relaxed it. r²SCAN at 500 eV (PAW, Γ point, dipole correction) then relaxed it for up to 12 steps, towards 0.12 eV/Å. Atoms tagged 0 stayed where the potentials put them, and those tagged 2 moved as one body. The undoped stacks' and crystalline oxides' values were calculated beforehand in the DFT code, with the same PAW files. A threshold shift is the vacuum step of a blank, which is the same stack with a layer of HfO₂, less this stack's.", "check_against_measurements": "This method missed its check: for six elements, differences between mean shifts were 0.32 V off, where 0.25 was allowed and predicting no change gives 0.44. That supports a large change's direction, and not its size. The other quantities are unchecked. No measured shift was compared for V. Measured with Y alone, in other stacks: −0.14 V for 0.1 nm of its oxide, and −0.22 V for 0.7 nm (Zheng et al., IEEE Transactions on Electron Devices, 2022).", "limits": "There is no silicon channel, gate metal or fixed charge, and the layer was put at the interface by hand. The potentials have no explicit long-range electrostatics. PET-MAD's energies favour large dipoles more than r²SCAN's do, so it probably exaggerates differences between layers. The slab's free faces can set its gap. The melt's height is fixed by an assumed volume for each oxide, which the added thickness mostly repeats.", "note": "This is one small glass. Its step scatters from glass to glass by 0.6 to 1.2 V, depending on the layer, so only the mean of many is a prediction. A state's shares are as the DFT code divides it among the atoms, and another division would give other shares.", "zero_of_the_shifts": "The blank only adds HfO₂ to HfO₂, which should shift nothing, yet its vacuum step lies 0.26 ± 0.05 V from that of the stack with no layer, for an unknown cause. So the zero of these shifts is unsure by about that much, and those from the blank were mostly more negative than the measured ones. This layer's mean shift is negative from the blank and positive from the stack with no layer, so the calculation doesn't show which way it moves a threshold.", "threshold_shift_of_all_cells_V": {"mean": -0.261, "standard_error": 0.068, "cells": 127, "mean_from_the_stack_with_no_layer": 0.007}, "r2SCAN": {"vacuum_step_hafnia_less_silica_eV": -0.559, "slab_gap_eV": 1.904, "highest_filled_state_shares": {"O": 0.96, "Si": 0.0, "Hf": 0.04, "Y": 0.0, "V": 0.0}, "lowest_empty_state_shares": {"O": 0.25, "Si": 0.0, "Hf": 0.04, "Y": 0.0, "V": 0.71}, "threshold_shift_V": -0.806, "largest_force_left_eV_per_angstrom": 0.108, "dopants": {"V": {"effective_coordination_number": 3.93, "oxygen_bond_angstrom": 1.731, "share_of_its_oxygens_on_Si": 0.29, "share_of_its_oxygens_on_Hf": 0.53}, "Y": {"effective_coordination_number": 4.84, "oxygen_bond_angstrom": 2.246, "share_of_its_oxygens_on_Si": 0.32, "share_of_its_oxygens_on_Hf": 0.53}}, "Si_O_Si_bridges": 43, "oxygens_on_one_Si": 10, "O_O_bonds": 0}, "structure_from_the_learned_potentials": {"cell_angstrom": [10.5, 10.5, 30.0], "elements": "O O O O O Si Si O Si Si Si Si O O O O O O Si O O O Si O Si Si O Si Si O O O O O O Si O O O O Si O O O O Si Si Si O O O Si Si Si O O O O O O O Si O O O Si O O Si Si O O Hf O O O Hf Hf O O O O Hf O O Hf O O Hf O Hf O O O Hf O O O O O Hf Hf O O O O O O O Hf O O O O O O O Hf Hf Hf Hf O O O O O Hf O O Hf Hf O O Hf Hf O O Hf Hf O Hf Hf O O O O O Y O O O O V O V O O V O O Y O O Y O Y V O", "tags": "000111011101001011000011101100111010001100010100101011000010011110001111122112112121112111222211122221122222211211121122211122222212112112111221111111111111111111111111", "positions_angstrom": [[0.65, 7.372, 8.844], [7.923, 1.244, 9.073], [8.606, 9.774, 6.06], [3.18, 3.299, 13.321], [3.207, 9.964, 10.419], [7.644, 7.014, 10.26], [7.054, 9.508, 6.502], [7.215, 5.716, 11.175], [8.125, 2.824, 9.445], [6.17, 4.416, 11.128], [3.577, 5.791, 7.435], [4.508, 10.441, 11.233], [9.646, 9.429, 8.367], [1.666, 3.479, 5.508], [9.201, 7.395, 10.296], [0.365, 2.667, 7.606], [3.287, 0.972, 14.61], [3.502, 7.144, 11.0], [6.63, 6.561, 7.238], [2.725, 1.775, 7.129], [2.504, 6.864, 6.835], [7.392, 6.573, 8.682], [3.997, 1.93, 13.5], [4.148, 1.284, 12.039], [10.346, 0.177, 12.656], [6.426, 0.661, 8.81], [5.661, 0.332, 10.186], [9.585, 3.001, 12.16], [10.016, 9.482, 6.799], [9.395, 3.806, 5.735], [9.306, 3.086, 10.537], [8.434, 3.713, 13.072], [3.011, 0.422, 17.712], [0.58, 0.2, 6.616], [9.391, 9.433, 12.27], [1.262, 1.297, 7.619], [8.175, 3.65, 8.048], [7.003, 2.709, 5.808], [6.754, 3.243, 10.212], [4.827, 4.935, 10.439], [0.353, 3.848, 6.459], [1.536, 0.612, 9.048], [5.041, 6.431, 7.526], [1.136, 0.646, 11.75], [3.737, 4.37, 6.689], [3.839, 7.814, 12.451], [5.783, 1.675, 6.118], [3.136, 2.977, 6.124], [5.973, 4.051, 12.678], [4.432, 2.27, 5.391], [0.539, 3.557, 12.498], [7.929, 3.869, 6.461], [3.368, 5.626, 10.413], [1.667, 10.36, 10.437], [6.676, 9.743, 8.075], [6.801, 7.912, 6.333], [5.627, 1.62, 7.752], [6.175, 0.134, 5.676], [2.783, 3.085, 17.109], [0.434, 5.36, 7.076], [0.163, 8.031, 6.382], [10.184, 8.397, 9.525], [0.692, 9.102, 10.529], [7.015, 10.062, 13.129], [4.721, 6.873, 13.379], [0.928, 6.899, 7.289], [2.892, 5.455, 8.866], [7.207, 5.324, 6.351], [7.87, 8.854, 12.557], [1.956, 4.27, 12.803], [2.343, 4.84, 11.348], [10.168, 1.386, 20.992], [2.0, 8.979, 17.985], [1.408, 0.276, 22.596], [10.152, 8.381, 24.607], [7.25, 4.194, 19.741], [8.389, 5.626, 20.36], [3.155, 1.692, 23.08], [1.164, 1.972, 19.09], [6.307, 0.757, 17.068], [6.657, 0.322, 24.551], [0.578, 5.28, 16.836], [10.153, 6.941, 23.083], [8.149, 0.594, 18.889], [2.71, 4.345, 19.708], [1.499, 5.725, 20.425], [4.904, 8.055, 22.793], [2.84, 1.46, 20.837], [1.923, 1.471, 16.04], [1.141, 9.836, 19.645], [4.905, 9.528, 24.182], [8.416, 5.527, 22.597], [3.155, 0.323, 24.553], [8.402, 8.053, 22.795], [4.947, 10.339, 18.215], [3.758, 8.7, 18.896], [1.874, 5.382, 13.962], [6.651, 8.381, 24.609], [4.904, 2.806, 22.79], [6.656, 5.571, 24.552], [4.905, 4.278, 24.18], [2.114, 4.775, 15.84], [5.948, 9.45, 19.86], [10.158, 5.572, 24.557], [3.155, 5.573, 24.554], [3.156, 8.383, 24.607], [8.416, 0.275, 22.597], [1.407, 5.525, 22.598], [10.157, 0.321, 24.554], [10.057, 8.041, 19.346], [8.373, 2.783, 17.598], [8.405, 2.804, 22.794], [10.183, 6.769, 20.987], [1.446, 7.21, 19.001], [8.648, 6.824, 18.653], [1.404, 8.054, 22.796], [1.192, 3.071, 15.252], [6.973, 2.398, 19.069], [3.153, 6.943, 23.082], [6.652, 6.942, 23.083], [1.405, 9.528, 24.182], [3.235, 6.856, 20.961], [6.922, 1.641, 20.926], [9.231, 9.23, 20.563], [4.91, 0.279, 22.596], [10.157, 3.131, 24.604], [8.405, 9.527, 24.182], [6.653, 3.132, 24.606], [1.408, 2.804, 22.793], [1.407, 4.277, 24.182], [7.66, 10.276, 20.649], [3.157, 3.132, 24.606], [6.745, 6.884, 20.923], [3.125, 2.58, 19.074], [6.654, 1.694, 23.081], [10.244, 4.605, 19.79], [5.521, 1.968, 14.13], [8.408, 4.277, 24.181], [4.959, 7.58, 20.221], [8.087, 9.565, 15.982], [8.596, 0.814, 16.868], [10.156, 1.69, 23.08], [4.906, 5.528, 22.595], [7.885, 1.709, 15.04], [9.426, 1.477, 12.673], [2.184, 9.083, 15.929], [10.41, 8.73, 17.476], [6.574, 5.99, 13.731], [0.064, 1.142, 16.796], [3.817, 6.186, 16.298], [7.102, 8.27, 11.165], [6.626, 6.741, 15.964], [1.165, 0.859, 20.481], [5.005, 1.865, 18.975], [5.177, 7.094, 16.811], [4.665, 9.217, 12.29], [2.409, 8.242, 13.199], [1.35, 8.76, 14.478], [0.557, 10.323, 14.112], [5.079, 8.878, 16.598], [10.376, 3.51, 17.926], [6.898, 4.176, 15.175], [7.993, 7.615, 13.628], [6.148, 10.361, 14.998], [0.167, 7.671, 14.784], [8.903, 7.641, 16.203], [7.12, 2.959, 14.13], [5.439, 6.701, 18.449]]}, "structure_after_r2SCAN": {"cell_angstrom": [10.5, 10.5, 30.0], "elements": "O O O O O Si Si O Si Si Si Si O O O O O O Si O O O Si O Si Si O Si Si O O O O O O Si O O O O Si O O O O Si Si Si O O O Si Si Si O O O O O O O Si O O O Si O O Si Si O O Hf O O O Hf Hf O O O O Hf O O Hf O O Hf O Hf O O O Hf O O O O O Hf Hf O O O O O O O Hf O O O O O O O Hf Hf Hf Hf O O O O O Hf O O Hf Hf O O Hf Hf O O Hf Hf O Hf Hf O O O O O Y O O O O V O V O O V O O Y O O Y O Y V O", "tags": "000111011101001011000011101100111010001100010100101011000010011110001111122112112121112111222211122221122222211211121122211122222212112112111221111111111111111111111111", "positions_angstrom": [[0.65, 7.372, 8.844], [7.923, 1.244, 9.073], [8.606, 9.774, 6.06], [3.073, 3.469, 13.246], [3.178, 10.03, 10.469], [7.635, 7.059, 10.247], [7.054, 9.508, 6.502], [7.212, 5.768, 11.169], [8.081, 2.838, 9.438], [6.149, 4.491, 11.088], [3.577, 5.791, 7.435], [4.482, 10.54, 11.253], [9.646, 9.429, 8.367], [1.666, 3.479, 5.508], [9.192, 7.426, 10.308], [0.365, 2.667, 7.606], [3.072, 1.173, 14.528], [3.483, 7.268, 10.93], [6.63, 6.561, 7.238], [2.725, 1.775, 7.129], [2.504, 6.864, 6.835], [7.392, 6.573, 8.682], [3.864, 2.092, 13.451], [4.108, 1.408, 12.009], [10.248, 0.289, 12.615], [6.426, 0.661, 8.81], [5.636, 0.369, 10.181], [9.508, 3.124, 12.13], [10.016, 9.482, 6.799], [9.395, 3.806, 5.735], [9.253, 3.148, 10.507], [8.35, 3.839, 13.023], [2.673, 0.734, 17.524], [0.58, 0.2, 6.616], [9.304, 9.548, 12.192], [1.262, 1.297, 7.619], [8.175, 3.65, 8.048], [7.003, 2.709, 5.808], [6.703, 3.287, 10.186], [4.823, 5.062, 10.421], [0.353, 3.848, 6.459], [1.536, 0.612, 9.048], [5.041, 6.431, 7.526], [1.043, 0.72, 11.703], [3.737, 4.37, 6.689], [3.743, 7.926, 12.408], [5.783, 1.675, 6.118], [3.136, 2.977, 6.124], [5.9, 4.139, 12.634], [4.432, 2.27, 5.391], [0.453, 3.718, 12.399], [7.929, 3.869, 6.461], [3.356, 5.731, 10.393], [1.632, 10.392, 10.451], [6.676, 9.743, 8.075], [6.801, 7.912, 6.333], [5.627, 1.62, 7.752], [6.175, 0.134, 5.676], [2.504, 3.417, 16.947], [0.434, 5.36, 7.076], [0.163, 8.031, 6.382], [10.192, 8.405, 9.531], [0.703, 9.101, 10.54], [6.929, 10.235, 13.004], [4.591, 6.949, 13.329], [0.928, 6.899, 7.289], [2.892, 5.455, 8.866], [7.207, 5.324, 6.351], [7.775, 8.993, 12.5], [1.851, 4.44, 12.742], [2.293, 4.979, 11.296], [9.812, 1.817, 20.8], [1.657, 9.349, 17.86], [1.02, 0.725, 22.41], [9.764, 8.83, 24.42], [6.957, 4.556, 19.468], [8.015, 6.016, 20.172], [2.768, 2.141, 22.893], [0.868, 2.352, 18.921], [6.017, 1.002, 16.876], [6.269, 0.772, 24.364], [0.252, 5.564, 16.69], [9.766, 7.39, 22.896], [7.798, 0.906, 18.754], [2.349, 4.758, 19.506], [1.13, 6.129, 20.254], [4.516, 8.504, 22.606], [2.501, 1.888, 20.69], [1.656, 1.798, 15.87], [0.803, 10.232, 19.543], [4.517, 9.978, 23.994], [8.028, 5.976, 22.41], [2.767, 0.772, 24.366], [8.014, 8.502, 22.608], [4.622, 10.676, 18.016], [3.422, 9.029, 18.696], [1.748, 5.607, 13.836], [6.263, 8.83, 24.422], [4.516, 3.256, 22.602], [6.268, 6.021, 24.365], [4.517, 4.727, 23.993], [1.836, 5.072, 15.746], [5.572, 9.824, 19.689], [9.77, 6.021, 24.37], [2.767, 6.022, 24.368], [2.768, 8.832, 24.42], [8.028, 0.724, 22.41], [1.019, 5.974, 22.41], [9.769, 0.77, 24.368], [9.681, 8.462, 19.194], [8.097, 3.001, 17.409], [8.017, 3.253, 22.608], [9.8, 7.18, 20.802], [1.061, 7.602, 18.837], [8.311, 7.216, 18.47], [1.016, 8.503, 22.609], [0.95, 3.379, 15.053], [6.646, 2.734, 18.854], [2.765, 7.392, 22.895], [6.264, 7.392, 22.896], [1.017, 9.977, 23.995], [2.84, 7.278, 20.783], [6.56, 2.035, 20.724], [8.868, 9.64, 20.424], [4.522, 0.729, 22.409], [9.769, 3.58, 24.417], [8.017, 9.976, 23.995], [6.265, 3.582, 24.419], [1.02, 3.253, 22.606], [1.019, 4.726, 23.995], [7.27, 10.647, 20.518], [2.769, 3.581, 24.419], [6.391, 7.292, 20.738], [2.807, 2.982, 18.933], [6.266, 2.143, 22.894], [9.88, 4.995, 19.648], [5.366, 2.145, 14.117], [8.02, 4.726, 23.994], [4.588, 7.961, 20.056], [7.806, 9.774, 15.883], [8.383, 1.009, 16.773], [9.768, 2.14, 22.893], [4.518, 5.977, 22.408], [7.745, 1.849, 14.914], [9.364, 1.606, 12.656], [2.033, 9.125, 15.847], [10.062, 9.163, 17.326], [6.46, 6.128, 13.697], [-0.175, 1.428, 16.636], [3.554, 6.421, 16.166], [7.059, 8.324, 11.118], [6.377, 6.938, 15.864], [0.82, 1.259, 20.351], [4.671, 2.214, 18.735], [4.902, 7.34, 16.671], [4.612, 9.324, 12.334], [2.305, 8.379, 13.103], [1.224, 8.861, 14.394], [0.435, 10.443, 14.078], [4.82, 9.105, 16.441], [10.025, 3.85, 17.832], [6.798, 4.33, 15.114], [7.859, 7.793, 13.621], [5.954, 10.495, 14.866], [0.017, 7.805, 14.698], [8.66, 7.868, 16.08], [6.989, 3.114, 14.053], [5.083, 7.0, 18.327]]}, "run_times": ["melt and quench of 2 cells with the learned potential PET-MAD, 64 runs (168 atoms): 2,280 to 5,525 s each on 4 vCPUs (AMD EPYC, Intel Xeon).", "r²SCAN relaxation, 128 runs (168 atoms): 89 to 735 s each on 16 vCPUs (AMD EPYC, Intel Xeon).", "HSE06 single point, 4 runs (168 atoms): 454 to 712 s each on 16 vCPUs (AMD EPYC)."]}